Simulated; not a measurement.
{"formula": "LaRh2Al3", "space_group": "Cmcm", "property": "electric field gradients and quadrupole couplings", "method": {"name": "r²SCAN", "program": "dft", "known_error": "In our tests on 74 crystals, 83 quadrupole couplings of various elements lay typically 10% from the measured ones, and within 25% four times in five, though small ones can be far off."}, "notes": ["The gradients are for atoms at rest. Vzz is the tensor's principal value of largest size. A coupling is the size of eQVzz/h, for the isotope's tabulated quadrupole moment Q (Stone, IAEA, INDC(NDS)-0833, 2021). A site's number counts its element's sites in the structure's order."], "caution": "Some of these results are doubtful; see the notes after them.", "values": {"sites": {"La": {"Vzz_1e21_V_per_m2": -13.3, "asymmetry": 0.64, "isotope": "139La", "quadrupole_coupling_size_MHz": 66.0, "highest_NQR_line_MHz": 13.5}, "Rh": {"Vzz_1e21_V_per_m2": -9.79, "asymmetry": 0.31}, "Al1": {"Vzz_1e21_V_per_m2": -3.35, "asymmetry": 0.74, "Vzz_axis": "along a", "isotope": "27Al", "quadrupole_coupling_size_MHz": 11.9, "highest_NQR_line_MHz": 3.28}, "Al2": {"Vzz_1e21_V_per_m2": -3.05, "asymmetry": 0.68, "Vzz_axis": "at 37° to its shortest bond (to Rh)", "isotope": "27Al", "quadrupole_coupling_size_MHz": 10.8, "highest_NQR_line_MHz": 3.02}}}, "structure": {"cell": {"a": 10.12, "b": 7.82, "c": 5.587}, "sites": [["La", "4c", 0, 0.1503, 0.25], ["Rh", "8e", 0.2977, 0, 0], ["Al", "4c", 0, 0.5559, 0.25], ["Al", "8g", 0.1926, 0.7791, 0.25]], "relaxed_in": "r²SCAN", "starting_structure": "a calculated one from the Alexandria database"}, "ground_state": {"method": "r²SCAN", "program": "dft", "energy_above_hull_meV_per_atom": 28, "magnetic_order": "none"}, "notes_on_the_results": {"notes": ["By Löwdin's projections, Al1's p orbital along the axis of Vzz holds 0.81 electrons, and the two across it 0.71 each on average; Al2's p orbital along the axis of Vzz holds 0.79 electrons, and the two across it 0.69 each on average. These counts move charge from anions to cations, so they compare only between sites with like neighbours, and to about 0.03 electron. In our tests an imbalance of under 0.2 electron followed the gradient poorly.", "At La and Rh, a coarser mesh of k-points may change the gradient by up to a quarter, or by 0.04 × 10²¹ V/m² where it is small."]}, "run_times": {"this_property": ["r²SCAN single point with electric field gradients, 2 runs (12 atoms): 9 s (420 k-points) and 12 s (900 k-points) on 16 vCPUs (AMD EPYC).", "r²SCAN single point (12 atoms, 420 k-points): 12 s on 16 vCPUs (AMD EPYC).", "Together these used 8.8 vCPU-minutes."]}}